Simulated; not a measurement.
{"formula": "MnF5", "space_group": "P2_1", "property": "refractive index and optical absorption", "method": {"name": "r²SCAN+U+rVV10 by independent particles, moved to HSE06's gap, without excitons, local fields, phonons or spin–orbit coupling", "program": "dft", "known_error": "We have no test on magnets, and in our tests on 54 other crystals with direct gaps over 1.2 eV, it missed the refractive index measured below the gap by 3% on average."}, "notes": ["HSE06 can hold up moments and open a false gap in a compound that is really a metal, as many with one d electron or a mixed valence are.", "The onsets share the error of HSE06's gap. In our tests on 44 magnetic insulators of 3d metals, HSE06 missed the measured gap, mostly an edge of absorption, by 0.7 eV on average, and was usually too wide.", "The remaining notes are on the crystal's structure and ground state.", "In our tests on five chlorides and bromides, the gap in r²SCAN with a U was up to 1.5 eV too narrow. We have tested no fluoride, whose gap may be several eV too narrow.", "r²SCAN+U+rVV10 can choose the wrong magnetic order, or give one to a crystal that really has none."], "caution": "Some of these results are doubtful; see the notes after them.", "structure": {"cell": {"a": 5.141, "b": 8.569, "c": 6.695, "beta": 95.6}, "sites": [["Mn", "2a", 0.1606, 0, 0.0555], ["Mn", "2a", 0.2911, 0.4076, 0.5866], ["F", "2a", 0.1512, 0.136, 0.2424], ["F", "2a", 0.1972, 0.8299, 0.9259], ["F", "2a", 0.0488, 0.5876, 0.1197], ["F", "2a", 0.1304, 0.4017, 0.8381], ["F", "2a", -0.011, 0.42, 0.4569], ["F", "2a", 0.43, 0.084, 0.9693], ["F", "2a", 0.377, 0.8863, 0.2601], ["F", "2a", 0.5586, 0.9089, 0.6278], ["F", "2a", 0.2839, 0.2092, 0.615], ["F", "2a", 0.3244, 0.6029, 0.6373]], "relaxed_in": "r²SCAN+U+rVV10 (U = 1.7 eV on Mn)", "starting_structure": "a guess, made by putting other elements into another crystal's structure, and relaxing or resizing it with learned potentials"}, "values": {"refractive_index_at_long_wavelengths": 1.99, "electronic_permittivity": 3.97, "refractive_index_at_589_nm": 2.35, "refractive_index_at_589_nm_by_polarisation": {"at 12° from a": 2.12, "at 18° from c": 2.25, "along b": 2.64}, "birefringence_at_long_wavelengths": 0.307, "birefringence_at_589_nm": 0.516, "abbe_number": null, "onset_of_direct_absorption_at_1_per_μm_eV": 2.2, "onset_above_band_gap_eV": 0.01, "onset_of_direct_absorption_at_10_per_μm_eV": 2.42, "direct_absorption_at_589_nm_per_μm": 0, "efficiency_of_an_ideal_solar_cell_0.5_μm_thick_by_direct_absorption_percent": 18.2}, "ground_state": {"method": "r²SCAN+U+rVV10", "program": "dft", "energy_above_hull_meV_per_atom": 62, "magnetic_order": "ferromagnetic"}, "notes_on_the_results": {"notes": ["Every transition is moved up by 1.73 eV, which makes the least direct gap 2.19 eV, as in HSE06. That is also its band gap.", "The transition across r²SCAN+U+rVV10's least direct gap, at Γ, is weak: its Kane energy 2|p|²/m is 0.01 eV, as a mean over polarisations. No transition at that point up to 3.0 eV higher has a mean Kane energy of 1 eV.", "Some polarisation reaches 1 per μm at 2.19 eV, and at 2.39 eV all of them do, a spread of 0.20 eV. The first polarisation lies at 7° from a and the last perpendicular to the ab plane, 84° apart.", "Up to 9 eV, the mean ε₂, smoothed, has peaks of 4.0 at 2.6 eV, 2.8 at 3.4 eV, 4.4 at 6.0 eV and 4.8 at 7.8 eV.", "The mean index rises by 0.1643 from 656 to 486 nm, for an Abbe number of 8.2, which doesn't count, since the crystal absorbs at or near those wavelengths.", "Sunlight (AM1.5G) offers 10.8 mA/cm² above the band gap of 2.19 eV, of which a film 500 nm thick on a mirror, with no reflection at its front, absorbs 10.5. With only the radiative loss of a perfect absorber with that gap, a film's efficiency would be 18.2%. That is as uncertain as the absorption near the edge.", "The shift exceeds the gap that it corrects, so the strength of the absorption near the edge is uncertain. Where that absorption is strong, the index is uncertain too, even at long wavelengths. In a magnet one shift for all transitions is crude, and those within an ion's own shell, which colour many such crystals, are missing. Local fields would lower the index and the absorption most for light polarised perpendicular to its chains.", "The remaining notes are on the crystal's structure and ground state.", "The crystal's relaxation moved far from the starting structure."]}, "run_times": {"this_property": ["HSE06 single point with band energies (24 atoms, 24 k-points, bands at 4 k-points, spin-polarised): 95 s on 16 vCPUs (AMD EPYC).", "r²SCAN+U+rVV10 single point with independent-particle optics, 2 runs (24 atoms, 144 k-points, spin-polarised): 2.1 min (1 k-point for the optics, 48 empty bands) and 24 min (86 empty bands) on 16 vCPUs (AMD EPYC).", "Together these used 7.4 vCPU-hours."]}}